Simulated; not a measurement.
{"formula": "Hf6Ni16Si7", "space_group": "Fm-3m", "property": "phonon spectrum", "method": {"name": "harmonic phonons by finite displacements in r²SCAN", "program": "The DFT code for the forces and phonopy 4.13 for the interpolation, with our own scripts for the force constants and sums", "known_error": "In our tests on crystals that r²SCAN makes metals without moments, the entropy at 298 K was typically 2% from the measured one and at worst 13% too low (13 crystals), the highest optical frequency at Γ, without any longitudinal shift, typically 4% and at worst 14% (14), and the zone's boundary wasn't tested."}, "notes": ["The force constants are from frozen waves at 3 distinct wavevectors, on a superlattice that is at least 16 Å across.", "The electrons are smeared by 0.15 eV, which weakens any anomaly that comes from the Fermi surface.", "The sums over the modes are given whether or not the crystal survives to each temperature, and leave out anharmonicity, thermal expansion and the electrons' part.", "The k-points can move a metal's low modes far: in our tests a denser mesh raised one by half in one metal, and made a large imaginary one real in another.", "An instability that the Fermi surface causes between the calculated wavevectors could be missed, as could a weak one to a uniform strain.", "The Debye temperature is that of a Debye spectrum with the same mean frequency, and can lie far from the usual one, which rests on the sound waves.", "The dispersion's lines are in the reciprocal axes of the conventional cell, and run from Γ up to the wave that doubles the primitive cell. A point with * is interpolated, which is least sure for the lowest branches, and can make a real mode imaginary.", "The values leave out spin–orbit coupling."], "values": {"has_imaginary_modes": false, "highest_frequency_cm-1": 421, "optical_frequencies_at_gamma_cm-1": [89, 89, 114, 114, 114, 120, 120, 120, 120, 120, 120, 136, 136, 136, 142, 146, 146, 146, 157, 157, 160, 160, 160, 169, 169, 169, 175, 175, 178, 178, 178, 185, 185, 185, 193, 193, 193, 197, 197, 198, 198, 198, 203, 208, 208, 208, 212, 212, 212, 232, 232, 232, 232, 244, 244, 244, 249, 267, 267, 267, 267, 267, 273, 292, 292, 292, 302, 302, 302, 368, 368, 368, 369, 369, 369, 373, 373, 373, 407, 420, 420, 421, 421, 421], "frequencies_at_zone_boundary_cm-1": {"L": [75, 75, 81, 81, 102, 102, 110, 114, 116, 122, 122, 122, 123, 123, 128, 128, 131, 140, 147, 147, 156, 156, 158, 162, 162, 165, 166, 168, 168, 169, 169, 174, 177, 177, 180, 187, 187, 192, 193, 193, 200, 204, 204, 204, 206, 206, 209, 211, 211, 211, 220, 228, 228, 234, 234, 239, 244, 244, 247, 248, 249, 253, 253, 257, 259, 259, 293, 297, 297, 302, 302, 311, 369, 370, 370, 370, 370, 371, 373, 373, 373, 413, 414, 420, 420, 420, 420], "X": [82, 82, 85, 91, 91, 100, 102, 108, 108, 118, 120, 120, 129, 132, 132, 134, 137, 141, 145, 147, 147, 151, 151, 158, 159, 161, 170, 170, 176, 178, 180, 182, 184, 184, 186, 186, 189, 190, 190, 192, 193, 198, 198, 199, 207, 208, 210, 210, 215, 221, 230, 230, 233, 234, 240, 240, 240, 241, 241, 245, 247, 248, 248, 253, 257, 262, 291, 301, 301, 301, 301, 311, 368, 369, 369, 369, 372, 372, 372, 372, 372, 414, 418, 419, 419, 420, 420]}, "dispersion_cm-1": {"(ζ, 0, 0)": {"ζ = 0": [0, 0, 0, 89, 89, 114, 114, 114, 120, 120, 120, 120, 120, 120, 136, 136, 136, 142, 146, 146, 146, 157, 157, 160, 160, 160, 169, 169, 169, 175, 175, 178, 178, 178, 185, 185, 185, 193, 193, 193, 197, 197, 198, 198, 198, 203, 208, 208, 208, 212, 212, 212, 232, 232, 232, 232, 244, 244, 244, 249, 267, 267, 267, 267, 267, 273, 292, 292, 292, 302, 302, 302, 368, 368, 368, 369, 369, 369, 373, 373, 373, 407, 420, 420, 421, 421, 421], "ζ = 1/2*": [48, 48, 82, 87, 92, 109, 109, 113, 113, 119, 121, 122, 122, 124, 133, 133, 138, 139, 146, 146, 154, 158, 158, 159, 159, 160, 164, 170, 170, 173, 174, 178, 179, 179, 181, 186, 186, 193, 193, 193, 194, 195, 199, 199, 207, 210, 210, 210, 215, 218, 218, 219, 231, 231, 233, 236, 245, 246, 246, 249, 252, 258, 259, 259, 264, 265, 292, 296, 296, 303, 303, 307, 368, 369, 369, 369, 370, 370, 372, 373, 373, 409, 419, 420, 420, 420, 420], "ζ = 1": [82, 82, 85, 91, 91, 100, 102, 108, 108, 118, 120, 120, 129, 132, 132, 134, 137, 141, 145, 147, 147, 151, 151, 158, 159, 161, 170, 170, 176, 178, 180, 182, 184, 184, 186, 186, 189, 190, 190, 192, 193, 198, 198, 199, 207, 208, 210, 210, 215, 221, 230, 230, 233, 234, 240, 240, 240, 241, 241, 245, 247, 248, 248, 253, 257, 262, 291, 301, 301, 301, 301, 311, 368, 369, 369, 369, 372, 372, 372, 372, 372, 414, 418, 419, 419, 420, 420]}, "(ζ, ζ, 0)": {"ζ = 0": [0, 0, 0, 89, 89, 114, 114, 114, 120, 120, 120, 120, 120, 120, 136, 136, 136, 142, 146, 146, 146, 157, 157, 160, 160, 160, 169, 169, 169, 175, 175, 178, 178, 178, 185, 185, 185, 193, 193, 193, 197, 197, 198, 198, 198, 203, 208, 208, 208, 212, 212, 212, 232, 232, 232, 232, 244, 244, 244, 249, 267, 267, 267, 267, 267, 273, 292, 292, 292, 302, 302, 302, 368, 368, 368, 369, 369, 369, 373, 373, 373, 407, 420, 420, 421, 421, 421], "ζ = 1/2*": [66, 67, 87, 89, 102, 107, 107, 108, 113, 118, 119, 120, 126, 126, 129, 132, 136, 137, 145, 148, 153, 155, 158, 163, 163, 164, 165, 166, 168, 171, 174, 175, 176, 179, 188, 189, 189, 189, 190, 193, 197, 199, 204, 204, 207, 208, 209, 210, 213, 215, 221, 225, 226, 231, 237, 240, 242, 245, 247, 247, 250, 252, 253, 257, 260, 261, 292, 296, 298, 302, 303, 311, 368, 369, 370, 370, 370, 371, 372, 373, 373, 411, 417, 419, 420, 420, 421], "ζ = 1": [82, 82, 85, 91, 91, 100, 102, 108, 108, 118, 120, 120, 129, 132, 132, 134, 137, 141, 145, 147, 147, 151, 151, 158, 159, 161, 170, 170, 176, 178, 180, 182, 184, 184, 186, 186, 189, 190, 190, 192, 193, 198, 198, 199, 207, 208, 210, 210, 215, 221, 230, 230, 233, 234, 240, 240, 240, 241, 241, 245, 247, 248, 248, 253, 257, 262, 291, 301, 301, 301, 301, 311, 368, 369, 369, 369, 372, 372, 372, 372, 372, 414, 418, 419, 419, 420, 420]}, "(ζ, ζ, ζ)": {"ζ = 0": [0, 0, 0, 89, 89, 114, 114, 114, 120, 120, 120, 120, 120, 120, 136, 136, 136, 142, 146, 146, 146, 157, 157, 160, 160, 160, 169, 169, 169, 175, 175, 178, 178, 178, 185, 185, 185, 193, 193, 193, 197, 197, 198, 198, 198, 203, 208, 208, 208, 212, 212, 212, 232, 232, 232, 232, 244, 244, 244, 249, 267, 267, 267, 267, 267, 273, 292, 292, 292, 302, 302, 302, 368, 368, 368, 369, 369, 369, 373, 373, 373, 407, 420, 420, 421, 421, 421], "ζ = 1/4*": [43, 43, 72, 89, 89, 112, 112, 114, 117, 117, 118, 121, 123, 123, 132, 132, 136, 139, 146, 146, 155, 159, 159, 162, 162, 162, 165, 165, 167, 171, 171, 172, 178, 178, 183, 187, 187, 190, 190, 192, 200, 201, 201, 203, 205, 205, 209, 211, 211, 214, 216, 216, 226, 233, 233, 237, 245, 245, 247, 248, 257, 261, 261, 263, 263, 265, 292, 294, 294, 302, 302, 307, 368, 369, 369, 369, 369, 370, 373, 373, 373, 409, 419, 420, 420, 421, 421], "ζ = 1/2": [75, 75, 81, 81, 102, 102, 110, 114, 116, 122, 122, 122, 123, 123, 128, 128, 131, 140, 147, 147, 156, 156, 158, 162, 162, 165, 166, 168, 168, 169, 169, 174, 177, 177, 180, 187, 187, 192, 193, 193, 200, 204, 204, 204, 206, 206, 209, 211, 211, 211, 220, 228, 228, 234, 234, 239, 244, 244, 247, 248, 249, 253, 253, 257, 259, 259, 293, 297, 297, 302, 302, 311, 369, 370, 370, 370, 370, 371, 373, 373, 373, 413, 414, 420, 420, 420, 420]}}, "density_of_states": {"bin_width_cm-1": 25, "percent_of_modes": [0, 0, 1, 4, 9, 9, 12, 13, 11, 11, 6, 3, 4, 0, 10, 0, 7]}, "mean_frequency_cm-1": 222, "mean_frequency_by_element_cm-1": {"Hf": 126, "Ni": 210, "Si": 334}, "debye_temperature_of_the_mean_frequency_K": 427, "widest_gap_cm-1": 54, "branch_groups": [{"branches": 66, "range_cm-1": [0, 273], "kinetic_energy_percent": {"Ni": 68, "Hf": 27}}, {"branches": 6, "range_cm-1": [291, 313], "kinetic_energy_percent": {"Si": 86, "Ni": 11}}, {"branches": 9, "range_cm-1": [367, 373], "kinetic_energy_percent": {"Si": 82, "Ni": 16}}, {"branches": 6, "range_cm-1": [407, 421], "kinetic_energy_percent": {"Si": 82, "Ni": 18}}], "zero_point_energy_meV_per_atom": 41.4, "vibrational_free_energy_meV_per_atom": {"50 K": 41, "100 K": 39, "200 K": 26, "298 K": 3, "600 K": -110, "1000 K": -317}, "vibrational_entropy_J_per_K_mol_atoms": {"50 K": 1.5, "100 K": 7.0, "200 K": 18.3, "298 K": 26.8, "600 K": 43.3, "1000 K": 55.8}, "isochoric_heat_capacity_J_per_K_mol_atoms": {"50 K": 4.1, "100 K": 12.3, "200 K": 19.9, "298 K": 22.4, "600 K": 24.3, "1000 K": 24.7}, "isochoric_specific_heat_at_298_K_J_per_g_K": 0.294, "mean_on_site_force_constant_N_per_m": {"Hf": 185, "Ni": 165, "Si": 195}, "rms_displacement_along_one_axis_at_298_K_Å": {"Hf": 0.059, "Ni": 0.064, "Si": 0.064}, "rms_displacement_along_one_axis_at_0_K_Å": {"Hf": 0.029, "Ni": 0.039, "Si": 0.045}}, "structure": {"cell": {"a": 11.322}, "sites": [["Hf", "24e", 0.294, 0, 0], ["Ni", "32f", 0.1182, 0.1182, 0.1182], ["Ni", "32f", 0.3313, 0.3313, 0.3313], ["Si", "4a", 0, 0, 0], ["Si", "24d", 0, 0.25, 0.25]], "relaxed_in": "r²SCAN", "starting_structure": "a calculated one from the Materials Project"}, "ground_state": {"method": "r²SCAN", "program": "dft", "energy_above_hull_meV_per_atom": 0, "magnetic_order": "none"}, "notes_on_the_results": {"notes": ["The zone's boundary is listed only where a wave doubles the cell. The softest mode there has 72% of its kinetic energy on Hf and 24% on Ni, and moves the atoms mostly across the wavevector. Hf moves furthest."]}, "run_times": {"this_property": ["r²SCAN single point (29 atoms, 6×6×6 k-mesh): 46 s on 4 vCPUs (AMD EPYC).", "r²SCAN single point, 28 runs: from 1.9 min (29 atoms, 6×6×6 k-mesh) to 7.8 min (58 atoms, 108 k-points) on 16 vCPUs, summing to 1.8 h.", "phonopy, phonon spectrum and thermal properties from given force constants (29 atoms): 3 s on 4 vCPUs (AMD EPYC).", "phonopy, phonon density of states from given force constants (29 atoms): 3 s on 4 vCPUs (AMD EPYC).", "phonopy, phonon dispersion from given force constants (29 atoms): 2 s on 4 vCPUs (AMD EPYC).", "Together these used 29 vCPU-hours."]}}